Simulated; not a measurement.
{"formula": "Nb5Si4", "space_group": "P4_12_12", "property": "plasma frequency and Fermi velocity", "method": {"name": "r²SCAN", "program": "The DFT code and BoltzTraP2 26.3.1", "known_error": "In our tests on 28 metals, its plasma frequencies missed the measured ones by 13% in the median and were mostly too high, most of all in the magnets Fe and FeSn, at 1.7 and 2.6 times the measured."}, "notes": ["BoltzTraP2 interpolated the bands from 660 irreducible k-points. The sums over the Fermi surface are at 300 K, without spin–orbit coupling. The plasma frequency is Drude's, unscreened. All electrons are taken to have one mean free path λ, which isn't calculated. Correlations that make electrons heavier are left out."], "values": {"plasma_frequency_eV": 2.63, "rms_fermi_velocity_1e5_m_per_s": 2.71, "resistivity_times_mean_free_path_1e-16_ohm_m2": 20.7, "lowest_plasma_frequency_eV": 2.08, "highest_plasma_frequency_eV": 2.87, "resistivity_times_mean_free_path_along_best_axis_1e-16_ohm_m2": 18.0, "resistivity_times_mean_free_path_along_worst_axis_1e-16_ohm_m2": 29.4}, "structure": {"cell": {"a": 6.762, "c": 12.44}, "sites": [["Nb", "4a", 0.1694, 0.1694, 0], ["Nb", "8b", 0.0046, 0.339, 0.2195], ["Nb", "8b", 0.0039, 0.8492, 0.1238], ["Si", "8b", 0.0439, 0.3042, 0.8134], ["Si", "8b", 0.1374, 0.7908, 0.9234]], "relaxed_in": "r²SCAN", "starting_structure": "a calculated one from the Open Quantum Materials Database"}, "ground_state": {"method": "r²SCAN", "program": "dft", "energy_above_hull_meV_per_atom": 44, "magnetic_order": "none"}, "notes_on_the_results": {"notes": ["The plasma frequency is 2.87 eV in the ab plane and 2.08 along c, with a root mean square of 2.63. On their own k-mesh, these sums have 0.57 states per eV and atom at the Fermi level.", "The resistivity times λ is 18.0 × 10⁻¹⁶ Ω m² in the ab plane and 29.4 along c, with a harmonic mean of 20.7."]}, "run_times": {"this_property": ["r²SCAN single point with band energies, 10 runs (36 atoms, 96 k-points): from 27 s (bands at 24 k-points) to 3.4 min (bands at 320 k-points) on 16 vCPUs (AMD EPYC), summing to 21 min.", "BoltzTraP2, band interpolation and Boltzmann transport, 5 runs (36 atoms): from 3 s (16 bands, 24 irreducible k-points) to 9 s (16 bands, 660 irreducible k-points) on 4 vCPUs (AMD EPYC), summing to 22 s.", "Together these used 5.6 vCPU-hours."]}}